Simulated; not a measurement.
{"formula": "NdBi", "space_group": "Fm-3m", "property": "surface energy and work function", "of": {"face": "(1 0 0)", "termination": "NdBi, with NdBi at 3.23 Å beneath it as cut"}, "method": {"name": "r²SCAN+rVV10 on a slab", "program": "our DFT code", "known_error": "In our r²SCAN tests, work functions were 0.2 eV too low on average and up to 0.7 (37 faces of 16 crystals), and five elements' mean surface energies within 21% of measurement; compounds' are untested."}, "notes": ["The surface stress is rough: in our test on one face of a metal, it went from 0.8 to 1.9 N/m with the mesh and the thickness.", "The cut breaks 9.6 Nd–Bi (3.24 Å) bonds per nm², for the two new faces together.", "The slab is bare and stoichiometric. A learned potential (PET-OMat) chose its cut and starting positions, from which r²SCAN+rVV10 relaxed it. A reconstruction may have been missed, and no other thickness was tried.", "The values leave out spin–orbit coupling.", "The remaining notes are on the crystal's structure and ground state.", "Nd is calculated as trivalent, with its 4f electrons held in the core, so their moment and levels are left out. Its PAW file is pslibrary's, regenerated with an added f projector that was set by agreement with VASP.", "The ground state's values with spin–orbit coupling are our DFT code's without it, plus the changes that VASP finds in r²SCAN, since our DFT code can't add it with our PAW files that hold 4f electrons in the core."], "values": {"surface_energy_J_per_m2": 0.68, "work_function_eV": 3.97, "tensile_surface_stress_averaged_over_directions_N_per_m": 0.9, "outer_atoms_move_out_from_slab_middle_A": {"Nd": -0.12, "Bi": 0.1}}, "structure": {"cell": {"a": 6.47}, "sites": [["Nd", "4a", 0, 0, 0], ["Bi", "4b", 0.5, 0.5, 0.5]], "relaxed_in": "r²SCAN+rVV10", "starting_structure": "a measured one from the Crystallography Open Database", "slab": {"atoms": 10, "thickness_A": 16.2, "surface_cell": {"a": 4.58, "b": 4.58, "gamma": 90.0}}}, "ground_state": {"method": "r²SCAN+rVV10", "program": "our DFT code", "energy_above_hull_meV_per_atom": 0, "magnetic_order_without_4f_moments": "none"}, "run_times": {"this_property": ["The learned potential PET-OMat, first guess at the structure, which DFT may not use (2 atoms): 7 s on 4 vCPUs (Intel Xeon).", "The learned potential PET-OMat, screening and relaxations of candidate slabs, 3 runs (at most 112 atoms): from 21 s (1 face) to 29 s (8 faces) on 16 vCPUs (Intel Xeon), summing to 72 s.", "Our DFT code, r²SCAN+rVV10 relaxation in a fixed cell (10 atoms, 64 k-points, cell with vacuum, 4 steps): 67 s on 4 vCPUs (Intel Xeon).", "Our DFT code, r²SCAN+rVV10 relaxation in a fixed cell, 4 runs (cell with vacuum, 4 steps): from 17 s (16 atoms, 40 k-points) to 32 s (28 atoms, 24 k-points) on 16 vCPUs (AMD EPYC), summing to 99 s.", "Our DFT code, r²SCAN+rVV10 single point, 5 runs: from 16 s (2 atoms, 3,024 k-points) to 56 s (4 atoms, 1,512 k-points) on 4 vCPUs, summing to 3.2 min.", "Our DFT code, r²SCAN+rVV10 single point, 4 runs (cell with vacuum): from 18 s (14 atoms, 108 k-points) to 52 s (28 atoms, 54 k-points) on 16 vCPUs (AMD EPYC), summing to 2.2 min.", "Together these used 99 vCPU-minutes.", "These runs were for 5 cuts of its faces together."]}}